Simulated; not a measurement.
{"formula": "TiPdAgAl", "space_group": "F-43m", "property": "plasma frequency and Fermi velocity", "method": {"name": "r²SCAN", "program": "The DFT code and BoltzTraP2 26.3.1", "known_error": "In our tests on 28 metals, its plasma frequencies missed the measured ones by 13% in the median and were mostly too high, most of all in the magnets Fe and FeSn, at 1.7 and 2.6 times the measured."}, "notes": ["BoltzTraP2 interpolated the bands from 120 irreducible k-points. The sums over the Fermi surface are at 300 K, without spin–orbit coupling. The plasma frequency is Drude's, unscreened. All electrons are taken to have one mean free path λ, which isn't calculated. Correlations that make electrons heavier are left out."], "structure": {"cell": {"a": 6.301}, "sites": [["Ti", "4a", 0, 0, 0], ["Pd", "4c", 0.25, 0.25, 0.25], ["Ag", "4d", 0.75, 0.75, 0.75], ["Al", "4b", 0.5, 0.5, 0.5]], "relaxed_in": "r²SCAN", "starting_structure": "a calculated one from the Alexandria database"}, "values": {"plasma_frequency_eV": 3.37, "rms_fermi_velocity_1e5_m_per_s": 3.77, "resistivity_times_mean_free_path_1e-16_ohm_m2": 16.8}, "ground_state": {"method": "r²SCAN", "program": "dft", "energy_above_hull_meV_per_atom": 85, "magnetic_order": "none"}, "notes_on_the_results": {"notes": ["On their own k-mesh, these sums have 0.48 states per eV and atom at the Fermi level."]}, "run_times": {"this_property": ["r²SCAN single point with band energies, 3 runs (4 atoms, 9×9×9 k-mesh): from 6 s (bands at 56 k-points) to 13 s (bands at 320 k-points) on 4 vCPUs (AMD EPYC), summing to 28 s.", "BoltzTraP2, band interpolation and Boltzmann transport, 2 runs (4 atoms, 4 bands): 6 s (120 irreducible k-points) and 7 s (56 irreducible k-points) on 4 vCPUs (AMD EPYC).", "Together these used 2.7 vCPU-minutes."]}}